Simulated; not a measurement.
{"formula": "Ce2Sc3Si4", "space_group": "Pnma", "property": "Bader charges", "method": {"name": "r²SCAN, with Bader's analysis of the density", "program": "our DFT code", "known_error": "In our tests on over 100 crystals, our DFT code's and VASP's mean charges of an element differed by 0.01 e in the median, and by about 0.3 e at most, in perchlorates, where our DFT code's match a calculation with all the electrons."}, "notes": ["Sites are numbered by element in the order of the structure's list, and are given only where an element's atoms differ by 0.05 e or more.", "A Bader charge is not an oxidation state: in a salt it's usually smaller, and in an alloy it also counts how the atoms share the space.", "Our own script averages the atoms' charges, and gives any maximum of the density on a bond between two like atoms of a non-metal or metalloid to those atoms.", "Electrons between the atoms, as in an electride, count as an atom's unless the density has a maximum there.", "The remaining notes are on the crystal's structure and ground state.", "r²SCAN leaves the 4f electron of trivalent Ce at the Fermi level, which can make an insulator a metal. A partly filled 4f shell has several states in r²SCAN, and a calculation can end in one that is up to 0.1 eV per atom above the lowest.", "r²SCAN can give a metal moments that are too large, or that the real one lacks, and can choose the wrong order."], "structure": {"cell": {"a": 7.219, "b": 14.227, "c": 7.494}, "sites": [["Ce", "8d", 0.0126, 0.0968, 0.1717], ["Sc", "4c", 0.3419, 0.25, 0.0027], ["Sc", "8d", 0.1738, 0.1249, 0.6756], ["Si", "4c", 0.2149, 0.25, 0.38], ["Si", "4c", 0.469, 0.25, 0.622], ["Si", "8d", 0.1497, 0.5392, 0.4646]], "relaxed_in": "r²SCAN", "starting_structure": "a calculated one from the Materials Project"}, "values": {"mean_charges_e": {"Ce": 1.28, "Sc": 1.47, "Si": -1.74}, "charges_of_unlike_sites_e": {"Si1": -1.69, "Si2": -1.9, "Si3": -1.69}, "mean_basin_volumes_Å3": {"Ce": 22.2, "Sc": 12.2, "Si": 27.9}}, "ground_state": {"method": "r²SCAN", "program": "our DFT code", "energy_above_hull_meV_per_atom": 0, "magnetic_order": "ferromagnetic"}, "run_times": {"this_property": ["Our DFT code, r²SCAN single point with Bader charges (36 atoms, 144 k-points, spin-polarised): 8.7 min on 16 vCPUs (AMD EPYC)."]}}